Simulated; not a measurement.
{"formula": "BaMo3O10", "space_group": "P2_1/c", "property": "relaxed structure and formation energy", "method": {"name": "r²SCAN", "program": "dft", "known_error": "On oxides and halides in our tests, it missed measured formation enthalpies by 0.07 eV per atom and volumes by 1% on average. Its competing phases and elements may have used any of our builds. Put on one zero, their energies agreed within 0.13 meV per atom in nine of ten, but about one magnetic run in fifty ended in another state."}, "notes": ["The hull is built from a list of measured and predicted phases of these elements, in the same method. Most of those were relaxed by a learned potential and then loosely by DFT, which in a few left the potential's cell as it was.", "In our tests the cohesive energies of 22 transition metals missed by 0.4 eV per atom on average, and a compound carries its elements' errors in proportion.", "A label such as Mo1 counts that element's sites, in the structure's order.", "The formation energy is relative to bcc Ba, bcc Mo and O₂ molecules.", "The gap in r²SCAN is typically 20 to 30% too narrow, by our tests."], "structure": {"cell": {"a": 7.063, "b": 7.571, "c": 15.136, "beta": 106.34}, "sites": [["Ba", "4e", 0.1779, 0.1276, 0.3165], ["Mo", "4e", 0.2817, 0.1371, 0.6002], ["Mo", "4e", 0.3296, 0.6474, 0.6348], ["Mo", "4e", 0.3479, 0.6276, 0.4148], ["O", "4e", 0.1068, 0.1468, 0.6607], ["O", "4e", 0.111, 0.6113, 0.6617], ["O", "4e", 0.1464, 0.1297, 0.4877], ["O", "4e", 0.189, 0.6153, 0.3066], ["O", "4e", 0.1961, 0.636, 0.4909], ["O", "4e", 0.3439, 0.6127, 0.1195], ["O", "4e", 0.3663, 0.1205, 0.1149], ["O", "4e", 0.4318, 0.1128, 0.929], ["O", "4e", 0.4332, 0.6394, 0.9157], ["O", "4e", 0.4953, 0.135, 0.7577]], "relaxed_in": "r²SCAN", "before_relaxation": {"source": "a calculated one from the Materials Project", "space_group": "P2_1", "cell": {"a": 7.226, "b": 7.703, "c": 15.053, "beta": 101.04}, "sites": [["Ba", "2a", 0.1049, 0, 0.4314], ["Ba", "2a", 0.384, 0.2557, 0.0663], ["Mo", "2a", 0.0548, 0.9838, 0.8838], ["Mo", "2a", 0.0654, 0.4955, 0.8527], ["Mo", "2a", 0.1877, 0.5001, 0.3336], ["Mo", "2a", 0.3157, 0.7564, 0.1653], ["Mo", "2a", 0.4369, 0.7568, 0.6508], ["Mo", "2a", 0.4409, 0.2678, 0.617], ["O", "2a", 0.001, 0.7499, 0.1339], ["O", "2a", 0.0108, 0.4953, 0.0081], ["O", "2a", 0.0185, 0.743, 0.8702], ["O", "2a", 0.0413, 0.9909, 0.7421], ["O", "2a", 0.0871, 0.4993, 0.74], ["O", "2a", 0.1328, 0.5096, 0.4409], ["O", "2a", 0.1947, 0.2407, 0.5918], ["O", "2a", 0.2036, 0.7732, 0.5885], ["O", "2a", 0.2328, 0.9902, 0.1641], ["O", "2a", 0.2475, 0.5155, 0.1788], ["O", "2a", 0.2536, 0.7416, 0.3205], ["O", "2a", 0.2684, 0.2641, 0.3334], ["O", "2a", 0.3005, 0.4905, 0.913], ["O", "2a", 0.3006, 0.0102, 0.9115], ["O", "2a", 0.3773, 0.7454, 0.0596], ["O", "2a", 0.4129, 0.7515, 0.7631], ["O", "2a", 0.4559, 0.2632, 0.7593], ["O", "2a", 0.4745, 0.5101, 0.6308], ["O", "2a", 0.4965, 0.5051, 0.362], ["O", "2a", 0.4987, 0.7556, 0.4918]]}}, "values": {"formation_energy_eV_per_atom": -2.359, "energy_above_hull_meV_per_atom": 6, "cohesive_energy_eV_per_atom": 5.74, "band_gap_eV": 2.75, "gap_is_direct": false, "least_direct_gap_eV": 2.79, "density_g_per_cm3": 5.0, "volume_Å3_per_atom": 13.87, "magnetic_order": "none", "dimensions_of_bonding": 3, "is_polar": false, "nearest_neighbours_Å": {"Mo–O": 1.7, "Ba–O": 2.66}, "neighbours": {"Ba": "10 O at 2.66 to 3.24 Å [1 more O at 3.46 Å]", "Mo1": "6 O (5 at 1.70 to 2.09 and 1 at 2.44 Å) [MoO₆ octahedron, uneven bonds, angles 74 to 104°]", "Mo2": "6 O (3 at 1.73 to 1.84 and 3 at 2.08 to 2.18 Å) [MoO₆ octahedron, uneven bonds, angles 71 to 106°]", "Mo3": "6 O (4 at 1.71 to 1.91 and 2 at 2.19 to 2.44 Å) [MoO₆ octahedron, uneven bonds, angles 73 to 106°]", "O1 and O2": "1 Mo at 1.73 Å and 2 Ba at 2.84 to 2.98 Å", "O3 and O4": "1 Mo at 1.70 to 1.71 Å and 1 Ba at 2.66 to 2.73 Å", "O5": "2 Mo at 1.78 and 2.12 Å (119° apart)", "O6": "2 Mo at 1.84 and 1.95 Å (164° apart) and 1 Ba at 3.24 Å", "O7": "3 Mo (1 at 1.92, 1 at 2.08 and 1 at 2.19 Å)", "O8": "3 Mo (1 at 1.91, 1 at 2.18 and 1 at 2.44 Å) and 1 Ba at 2.87 Å", "O9": "2 Mo at 1.86 and 2.09 Å (109° apart) and 1 Ba at 2.84 Å", "O10": "2 Mo at 1.75 and 2.44 Å (173° apart) and 1 Ba at 3.19 Å"}, "shortest_distances_of_other_pairs_Å": {"Mo–Mo": 3.23, "Ba–Mo": 3.76}, "lowest_mixture_of_other_formulas": [{"formula": "MoO3", "space_group": "P2_1/c", "share_of_atoms": 0.571, "formation_energy_eV_per_atom": -2.069, "structure_is_from": "the Materials Project"}, {"formula": "BaMoO4", "space_group": "I4_1/a", "share_of_atoms": 0.429, "formation_energy_eV_per_atom": -2.761, "structure_is_from": "the Materials Project"}], "energy_above_that_mixture_meV_per_atom": 6}, "notes_on_the_results": {"notes": ["DFT reaches this structure both by itself and after a learned potential has taken the relaxation's first steps. No distortion of lower symmetry was looked for, except any that an order of spins or orbitals brings, so the crystal may be unstable against one.", "The crystal's relaxation began in space group P2_1 with 56 atoms in the primitive cell, and ended within 0.03 Å of the higher symmetry of space group P2_1/c.", "Through its 10 O, Ba shares a face with 1 Mo, edges with 2 Ba and 2 Mo, and corners with 8 Mo. Through its 6 O, Mo1 shares edges with 2 Ba and 1 Mo, and corners with 2 Ba and 3 Mo (Mo–O–Mo 154 to 173°). Through its 6 O, Mo2 shares a face with 1 Ba, edges with 2 Mo, and corners with 2 Ba and 3 Mo (Mo–O–Mo 154 to 173°). Through its 6 O, Mo3 shares edges with 4 Mo, and corners with 4 Ba.", "The MoO₃ in the mixture lies 28 meV per atom below a measured form, which is in space group Pnma (COD 9014987).", "No other structure of this formula was found to lie lower.", "The relaxed crystal is itself among the listed phases, one from the Materials Project, and the Materials Project or the COD lists a sample in that entry's space group, which needn't be the relaxed crystal's.", "No moments survive from a start with parallel spins.", "The band gap is indirect, from the zone-boundary point k = (0.5, 0, 0) to Γ. The least direct gap lies at Γ. Here k is in the reciprocal axes of the conventional cell."]}, "run_times": {"relaxation_and_ground_state": ["The learned potential PET-MAD, first guess at the structure, which DFT may not use (56 atoms): 30 s on 4 vCPUs (Intel Xeon).", "r²SCAN single point (56 atoms, 18 k-points, spin-polarised): 2.7 min on 4 vCPUs (Intel Xeon Platinum 8375C).", "r²SCAN single point (56 atoms, 18 k-points, spin-polarised): 4 s on one H100 GPU.", "r²SCAN relaxation (56 atoms, 18 k-points, 10 steps): 2.1 min on 4 vCPUs (Intel Xeon 6975P-C).", "r²SCAN relaxation, 2 runs (56 atoms): 72 s (12 k-points, 9 steps) and 88 s (48 k-points, 2 steps) on 16 vCPUs.", "r²SCAN single point with band energies (56 atoms, 18 k-points, bands at 59 k-points): 5 s on one H100 GPU.", "r²SCAN single point with band energies (56 atoms, 18 k-points, bands at 10 k-points): 21 s on 16 vCPUs (AMD EPYC).", "Together these used 70 vCPU-minutes and 9 s of an H100."]}}